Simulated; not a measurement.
{"material": "amorphous GeO₂ on InAlAs₂", "family": "amorphous insulators on silicon, germanium and other cubic channels", "design": {"channel": "InAlAs2", "host": "Ge", "guest": "Ge", "share": 0.1, "nitrogen": 0}, "what": "one periodic stack of amorphous GeO₂ and InAlAs₂(001), with two interfaces", "formula": "Al24In24As40Ge52O116", "method": "A stack is periodic, with two abrupt interfaces on InAlAs₂(001), and has no native oxide, interlayer, hydrogen or fixed charge. Both of the channel's faces end in Al and In. The insulator has just enough extra anions to take the electrons of the faces' cut bonds. The channel is an unstrained, ordered cell of eight atoms, and not a random alloy. The insulator was melted and quenched between the faces by the learned potential PET-MAD, with every mass set to 25 u, under restraints that keep the channel whole, its back bonds free of anions, the anions apart and the film unpolarised. Then r²SCAN relaxed it for up to about eight steps at one k-point, with the channel's inner planes held, and lined up the two sides by the potentials at their atoms. The insulator's edges are medians over 6 cells of the glass alone, which PET-MAD quenched and r²SCAN relaxed. They are from PBE0 with 1/ε∞ of exact exchange, in one snapshot of PET-MAD's zero-point and 300 K vibrations. The channel's edges are HSE06's at r²SCAN's lattice, with the valence edge raised as spin–orbit coupling raises r²SCAN's. The code is our DFT code, but for the channel's lattice and spin–orbit shift and the glass's ε∞, which are VASP's.", "check_against_measurements": {"summary": "This method failed its check, against internal photoemission from one group on 12 channels and photoemission from seven groups on silicon. Between channels, a change in the insulator's conduction edge over the channel's valence edge was 0.68 eV off (root mean square), where 0.5 was allowed and predicting no change gives 0.70. A change of insulator was 0.69 eV off for electrons, against 0.64, and 0.87 for holes, against 0.92. Without silica, both were about twice as far off as predicting no change. Against internal photoemission, the conduction edges of insulators other than silica lay 0.5 eV too low on silicon, on average, and 0.5 eV too high on germanium. Barriers for holes were 0.7 eV too high on average, and Al₂O₃'s and HfO₂'s on silicon 0.9 to 2.3 eV too high. Nine of the alloy channels weren't compared, SiGe among them. The channel's gap, which the barrier for electrons subtracts, is unchecked, as are the density, the permittivity and the bonds.", "properties": {}}, "caveats": ["The potential feels no long-range field, and it sets where the ions near the interface end up, and so the interface's dipole. Melting eight pairs again in r²SCAN moved their mean barriers by up to 0.7 eV, and the standard errors leave that out.", "A stack has a gap if r²SCAN gives it over 0.3 eV at its one k-point. The others are averaged in, and the mean is unsound if they are the majority.", "By our own rule, a cell is partly crystallised if its cations' strongest Bragg peak is over half a perfect crystal's. Glassy ones have 0.15 to 0.4 of it, and some lie between.", "The hybrid's gaps of these glasses can miss those of real films by about 2 eV either way. Silica's is 9.9 eV against a measured 8.9 (Afanas'ev and Stesmans, 2000)."], "this_stack": {"electron_barrier_ev": 0.745, "hole_barrier_ev": 4.539, "r2scan_gap_at_one_k_point_ev": 1.327}, "mean_of_all_stacks": {"electron_barrier_ev": 0.67, "hole_barrier_ev": 4.614, "percent_with_a_gap": 50.0}, "partly_crystallised": false, "strongest_bragg_peak_of_the_cations": 0.211, "mean_atom_of_the_channel_faces": {"bonds_to_insulator_anions": 2.062, "bonds_to_insulator_cations": 0.188, "bonds_along_the_face": 0.0, "share_with_under_four_bonds": 0.062}, "largest_force_left_ev_angstrom": 0.094, "quench_ps": 14.7, "structure_from_learned_potential": {"lattice_angstrom": [[11.771, 0.0, 0.0], [0.0, 11.771, 0.0], [0.0, 0.0, 35.374]], "sites_fractional": [["Al", 0.0245, 0.0313, 0.4213], ["In", 0.2294, 0.2379, 0.4077], ["Al", 0.0071, 0.5117, 0.4163], ["In", 0.2765, 0.7706, 0.4135], ["Al", 0.5066, 0.0223, 0.4199], ["In", 0.725, 0.2119, 0.4014], ["Al", 0.4899, 0.494, 0.4217], ["In", 0.7221, 0.7426, 0.4151], ["As", 0.1056, 0.3817, 0.3722], ["As", 0.3882, 0.1276, 0.3734], ["As", 0.1133, 0.8789, 0.3776], ["As", 0.393, 0.6237, 0.3749], ["As", 0.6077, 0.3802, 0.3757], ["As", 0.8988, 0.1222, 0.3714], ["As", 0.6031, 0.878, 0.3737], ["As", 0.8781, 0.6285, 0.3765], ["Al", 0.0, 0.2528, 0.331], ["In", 0.2478, 0.9976, 0.3338], ["Al", 0.0004, 0.7518, 0.3351], ["In", 0.2515, 0.5037, 0.3338], ["Al", 0.4986, 0.2524, 0.3324], ["In", 0.7495, 0.994, 0.3337], ["Al", 0.5013, 0.7495, 0.3323], ["In", 0.7503, 0.5012, 0.3337], ["As", 0.1142, 0.125, 0.2912], ["As", 0.3858, 0.375, 0.2912], ["As", 0.1142, 0.625, 0.2912], ["As", 0.3858, 0.875, 0.2912], ["As", 0.6142, 0.125, 0.2912], ["As", 0.8858, 0.375, 0.2912], ["As", 0.6142, 0.625, 0.2912], ["As", 0.8858, 0.875, 0.2912], ["Al", 0.0, 0.0, 0.2496], ["In", 0.25, 0.25, 0.2496], ["Al", 0.0, 0.5, 0.2496], ["In", 0.25, 0.75, 0.2496], ["Al", 0.5, 0.0, 0.2496], ["In", 0.75, 0.25, 0.2496], ["Al", 0.5, 0.5, 0.2496], ["In", 0.75, 0.75, 0.2496], ["As", 0.1142, 0.375, 0.208], ["As", 0.3858, 0.125, 0.208], ["As", 0.1142, 0.875, 0.208], ["As", 0.3858, 0.625, 0.208], ["As", 0.6142, 0.375, 0.208], ["As", 0.8858, 0.125, 0.208], ["As", 0.6142, 0.875, 0.208], ["As", 0.8858, 0.625, 0.208], ["Al", 0.0, 0.25, 0.1664], ["In", 0.25, 0.0, 0.1664], ["Al", 0.0, 0.75, 0.1664], ["In", 0.25, 0.5, 0.1664], ["Al", 0.5, 0.25, 0.1664], ["In", 0.75, 0.0, 0.1664], ["Al", 0.5, 0.75, 0.1664], ["In", 0.75, 0.5, 0.1664], ["As", 0.1142, 0.125, 0.1248], ["As", 0.3858, 0.375, 0.1248], ["As", 0.1142, 0.625, 0.1248], ["As", 0.3858, 0.875, 0.1248], ["As", 0.6142, 0.125, 0.1248], ["As", 0.8858, 0.375, 0.1248], ["As", 0.6142, 0.625, 0.1248], ["As", 0.8858, 0.875, 0.1248], ["Al", 0.0049, 0.9985, 0.0813], ["In", 0.2556, 0.2413, 0.0846], ["Al", 0.0007, 0.4999, 0.0861], ["In", 0.2567, 0.7422, 0.0802], ["Al", 0.5124, 0.9914, 0.0833], ["In", 0.7506, 0.2441, 0.0797], ["Al", 0.4981, 0.504, 0.0826], ["In", 0.751, 0.7507, 0.0811], ["As", 0.1232, 0.3805, 0.0501], ["As", 0.3894, 0.1078, 0.0462], ["As", 0.1229, 0.873, 0.0387], ["As", 0.4005, 0.6274, 0.0349], ["As", 0.6003, 0.3718, 0.0421], ["As", 0.8968, 0.1225, 0.0376], ["As", 0.6271, 0.8796, 0.0351], ["As", 0.8933, 0.6196, 0.0434], ["Al", 0.0134, 0.2748, 0.0035], ["In", 0.2837, 0.9735, 0.9981], ["Al", 0.0169, 0.7328, 0.9997], ["In", 0.2723, 0.4697, 0.004], ["Al", 0.4742, 0.2416, 0.002], ["In", 0.7966, 0.9727, 0.9921], ["Al", 0.5256, 0.7589, 0.9866], ["In", 0.7409, 0.5037, 0.0072], ["Ge", 0.028, 0.7721, 0.8544], ["O", 0.4406, 0.9599, 0.8889], ["Ge", 0.2628, 0.4989, 0.8729], ["O", 0.2104, 0.4158, 0.7181], ["Ge", 0.303, 0.7417, 0.8499], ["O", 0.8242, 0.6574, 0.6468], ["O", 0.1337, 0.1189, 0.4326], ["O", 0.6249, 0.2985, 0.7065], ["Ge", 0.7721, 0.5111, 0.5439], ["O", 0.9055, 0.8992, 0.5267], ["O", 0.1725, 0.3106, 0.6488], ["O", 0.9497, 0.5362, 0.936], ["O", 0.3743, 0.4776, 0.905], ["O", 0.609, 0.2342, 0.5288], ["O", 0.3484, 0.1191, 0.6298], ["O", 0.8356, 0.6295, 0.7844], ["O", 0.9716, 0.3366, 0.7187], ["O", 0.7717, 0.7985, 0.4672], ["O", 0.7822, 0.2696, 0.9367], ["O", 0.6891, 0.5107, 0.7333], ["Ge", 0.8823, 0.3176, 0.8529], ["Ge", 0.6977, 0.1537, 0.8217], ["Ge", 0.1513, 0.2555, 0.6033], ["O", 0.9141, 0.5865, 0.7147], ["Ge", 0.6426, 0.2322, 0.9353], ["O", 0.0385, 0.7397, 0.6726], ["O", 0.8577, 0.4396, 0.8258], ["Ge", 0.4053, 0.9314, 0.4841], ["O", 0.697, 0.997, 0.5519], ["O", 0.1172, 0.3805, 0.5109], ["O", 0.2609, 0.756, 0.7001], ["O", 0.7676, 0.6428, 0.5664], ["O", 0.487, 0.386, 0.7656], ["O", 0.0499, 0.6056, 0.5081], ["O", 0.6313, 0.0945, 0.4256], ["O", 0.5723, 0.4892, 0.66], ["O", 0.0043, 0.6342, 0.8382], ["O", 0.5497, 0.8203, 0.582], ["O", 0.447, 0.71, 0.7449], ["Ge", 0.5031, 0.0886, 0.8759], ["O", 0.3623, 0.4027, 0.4362], ["Ge", 0.7164, 0.8664, 0.7499], ["O", 0.3041, 0.9263, 0.5879], ["O", 0.4078, 0.904, 0.4355], ["O", 0.3061, 0.0813, 0.9532], ["Ge", 0.9979, 0.4654, 0.5014], ["O", 0.6586, 0.4353, 0.5634], ["O", 0.4356, 0.9253, 0.7051], ["O", 0.384, 0.2572, 0.5047], ["O", 0.5877, 0.6198, 0.4386], ["O", 0.5568, 0.6105, 0.8034], ["Ge", 0.675, 0.6306, 0.9329], ["O", 0.4713, 0.589, 0.5979], ["O", 0.3301, 0.4809, 0.5174], ["Ge", 0.2619, 0.2364, 0.8667], ["Ge", 0.481, 0.6961, 0.5648], ["O", 0.988, 0.6594, 0.597], ["O", 0.116, 0.6612, 0.9729], ["O", 0.8248, 0.8527, 0.6009], ["O", 0.348, 0.3019, 0.9819], ["Ge", 0.4628, 0.1993, 0.645], ["O", 0.5919, 0.5776, 0.8955], ["O", 0.1098, 0.6086, 0.4297], ["Ge", 0.6398, 0.2915, 0.5745], ["O", 0.7512, 0.2463, 0.856], ["Ge", 0.393, 0.3918, 0.4846], ["O", 0.7914, 0.0488, 0.8079], ["O", 0.9013, 0.441, 0.5386], ["O", 0.0526, 0.485, 0.7776], ["O", 0.404, 0.1981, 0.8718], ["O", 0.5516, 0.3462, 0.9241], ["O", 0.942, 0.3541, 0.8956], ["O", 0.5308, 0.4493, 0.4738], ["Ge", 0.5644, 0.9335, 0.5504], ["O", 0.1548, 0.5741, 0.8949], ["Ge", 0.606, 0.579, 0.4863], ["O", 0.8596, 0.8861, 0.7602], ["O", 0.2801, 0.9418, 0.5095], ["O", 0.1169, 0.1964, 0.9812], ["Ge", 0.9421, 0.5448, 0.8051], ["Ge", 0.6695, 0.4328, 0.6915], ["O", 0.9144, 0.367, 0.9844], ["O", 0.0334, 0.0417, 0.7849], ["Ge", 0.0844, 0.1687, 0.8047], ["O", 0.9319, 0.23, 0.6502], ["O", 0.6721, 0.2477, 0.7837], ["O", 0.1728, 0.4368, 0.9584], ["O", 0.0095, 0.484, 0.6542], ["O", 0.2546, 0.3146, 0.5733], ["O", 0.2027, 0.2558, 0.9109], ["O", 0.4906, 0.1358, 0.7424], ["Ge", 0.4585, 0.5748, 0.6471], ["O", 0.2484, 0.7386, 0.4704], ["O", 0.9511, 0.4424, 0.4556], ["O", 0.2451, 0.3736, 0.8465], ["O", 0.3425, 0.7545, 0.8975], ["Ge", 0.9109, 0.9674, 0.7981], ["O", 0.5698, 0.084, 0.8315], ["Ge", 0.8349, 0.9551, 0.5653], ["Ge", 0.0907, 0.3768, 0.7455], ["Ge", 0.2631, 0.8501, 0.5484], ["O", 0.141, 0.107, 0.6019], ["O", 0.9993, 0.7927, 0.9028], ["Ge", 0.8482, 0.708, 0.6013], ["O", 0.9684, 0.2264, 0.8274], ["O", 0.0178, 0.2864, 0.583], ["O", 0.1388, 0.2558, 0.7693], ["O", 0.744, 0.5402, 0.4957], ["O", 0.5502, 0.6405, 0.5254], ["O", 0.472, 0.0541, 0.5514], ["Ge", 0.8939, 0.8743, 0.4778], ["Ge", 0.2155, 0.429, 0.5446], ["O", 0.7694, 0.2484, 0.5911], ["O", 0.398, 0.8532, 0.9704], ["O", 0.586, 0.183, 0.9777], ["O", 0.9384, 0.875, 0.8351], ["Ge", 0.8727, 0.8203, 0.9281], ["O", 0.4651, 0.0709, 0.4743], ["Ge", 0.5373, 0.033, 0.7091], ["O", 0.6299, 0.6419, 0.9813], ["O", 0.6158, 0.1166, 0.9057], ["Ge", 0.2773, 0.3822, 0.6751], ["O", 0.312, 0.5955, 0.838], ["O", 0.1945, 0.1394, 0.8367], ["O", 0.5601, 0.7776, 0.9358], ["Ge", 0.567, 0.2613, 0.7499], ["O", 0.1845, 0.9366, 0.6568], ["O", 0.9145, 0.9972, 0.4515], ["Ge", 0.174, 0.7876, 0.6617], ["Ge", 0.5038, 0.7467, 0.7884], ["O", 0.9085, 0.8073, 0.977], ["Ge", 0.2424, 0.2144, 0.9565], ["Ge", 0.5194, 0.4717, 0.803], ["Ge", 0.0948, 0.5494, 0.9406], ["O", 0.5215, 0.8689, 0.5071], ["O", 0.5248, 0.4036, 0.8453], ["O", 0.7436, 0.4927, 0.9469], ["O", 0.4727, 0.7128, 0.6653], ["O", 0.215, 0.7189, 0.6198], ["O", 0.6175, 0.8414, 0.7869], ["O", 0.5286, 0.2689, 0.6065], ["O", 0.1704, 0.8042, 0.8429], ["Ge", 0.109, 0.6897, 0.4717], ["O", 0.7166, 0.7418, 0.7228], ["O", 0.1738, 0.5356, 0.575], ["Ge", 0.4354, 0.847, 0.9207], ["O", 0.0183, 0.8036, 0.4639], ["O", 0.5562, 0.1011, 0.6654], ["O", 0.8087, 0.9525, 0.934], ["Ge", 0.9322, 0.3647, 0.6722], ["O", 0.4044, 0.8029, 0.8195], ["Ge", 0.2449, 0.0184, 0.6208], ["Ge", 0.7893, 0.6209, 0.738], ["Ge", 0.9056, 0.2049, 0.6019], ["O", 0.7921, 0.4125, 0.6654], ["Ge", 0.4065, 0.7795, 0.7035], ["Ge", 0.4888, 0.1574, 0.5158], ["Ge", 0.9539, 0.6176, 0.6684], ["Ge", 0.87, 0.4013, 0.9377], ["O", 0.1293, 0.7865, 0.5495], ["O", 0.3481, 0.7292, 0.5466], ["O", 0.7795, 0.7138, 0.9123], ["O", 0.9111, 0.0652, 0.5858], ["O", 0.4007, 0.2957, 0.6772], ["O", 0.3266, 0.5126, 0.6573], ["Ge", 0.1273, 0.6728, 0.5825], ["O", 0.6699, 0.9806, 0.7223], ["Ge", 0.5153, 0.4519, 0.8935]]}, "structure_after_r2scan": {"lattice_angstrom": [[11.771, 0.0, 0.0], [0.0, 11.771, 0.0], [0.0, 0.0, 35.374]], "sites_fractional": [["Al", 0.0218, 0.0392, 0.4216], ["In", 0.2339, 0.2408, 0.4097], ["Al", 0.003, 0.5122, 0.4162], ["In", 0.2691, 0.7744, 0.4155], ["Al", 0.5089, 0.0067, 0.4082], ["In", 0.7164, 0.2055, 0.4059], ["Al", 0.4819, 0.4916, 0.4204], ["In", 0.7235, 0.7415, 0.4164], ["As", 0.1044, 0.3796, 0.3736], ["As", 0.3839, 0.1303, 0.3713], ["As", 0.1099, 0.8825, 0.3785], ["As", 0.3847, 0.6259, 0.3765], ["As", 0.6062, 0.3769, 0.3775], ["As", 0.8933, 0.1286, 0.3729], ["As", 0.6113, 0.868, 0.3701], ["As", 0.8769, 0.6303, 0.3767], ["Al", 0.9994, 0.2532, 0.3312], ["In", 0.2457, 0.9967, 0.3333], ["Al", 0.0005, 0.7525, 0.3349], ["In", 0.2479, 0.501, 0.3338], ["Al", 0.499, 0.253, 0.3319], ["In", 0.7533, 0.9986, 0.3327], ["Al", 0.4968, 0.7443, 0.3315], ["In", 0.7488, 0.4996, 0.3343], ["As", 0.1142, 0.125, 0.2912], ["As", 0.3858, 0.375, 0.2912], ["As", 0.1142, 0.625, 0.2912], ["As", 0.3858, 0.875, 0.2912], ["As", 0.6142, 0.125, 0.2912], ["As", 0.8858, 0.375, 0.2912], ["As", 0.6142, 0.625, 0.2912], ["As", 0.8858, 0.875, 0.2912], ["Al", 0.0, 0.0, 0.2496], ["In", 0.25, 0.25, 0.2496], ["Al", 0.0, 0.5, 0.2496], ["In", 0.25, 0.75, 0.2496], ["Al", 0.5, 0.0, 0.2496], ["In", 0.75, 0.25, 0.2496], ["Al", 0.5, 0.5, 0.2496], ["In", 0.75, 0.75, 0.2496], ["As", 0.1142, 0.375, 0.208], ["As", 0.3858, 0.125, 0.208], ["As", 0.1142, 0.875, 0.208], ["As", 0.3858, 0.625, 0.208], ["As", 0.6142, 0.375, 0.208], ["As", 0.8858, 0.125, 0.208], ["As", 0.6142, 0.875, 0.208], ["As", 0.8858, 0.625, 0.208], ["Al", 0.0, 0.25, 0.1664], ["In", 0.25, 0.0, 0.1664], ["Al", 0.0, 0.75, 0.1664], ["In", 0.25, 0.5, 0.1664], ["Al", 0.5, 0.25, 0.1664], ["In", 0.75, 0.0, 0.1664], ["Al", 0.5, 0.75, 0.1664], ["In", 0.75, 0.5, 0.1664], ["As", 0.1142, 0.125, 0.1248], ["As", 0.3858, 0.375, 0.1248], ["As", 0.1142, 0.625, 0.1248], ["As", 0.3858, 0.875, 0.1248], ["As", 0.6142, 0.125, 0.1248], ["As", 0.8858, 0.375, 0.1248], ["As", 0.6142, 0.625, 0.1248], ["As", 0.8858, 0.875, 0.1248], ["Al", 0.0029, 0.0001, 0.082], ["In", 0.2548, 0.2422, 0.0847], ["Al", 0.0026, 0.499, 0.0858], ["In", 0.2555, 0.7423, 0.081], ["Al", 0.5111, 0.9927, 0.0836], ["In", 0.7497, 0.2452, 0.0809], ["Al", 0.497, 0.5037, 0.0828], ["In", 0.7511, 0.7508, 0.0819], ["As", 0.1238, 0.3798, 0.0484], ["As", 0.3883, 0.1085, 0.0458], ["As", 0.1196, 0.8727, 0.0404], ["As", 0.3959, 0.6252, 0.0352], ["As", 0.5972, 0.3681, 0.0425], ["As", 0.8927, 0.1244, 0.0385], ["As", 0.6244, 0.8794, 0.0364], ["As", 0.8931, 0.6198, 0.0438], ["Al", 0.0114, 0.2698, 0.0038], ["In", 0.2807, 0.9683, 0.0004], ["Al", 0.0138, 0.7361, 0.0008], ["In", 0.2726, 0.4654, 0.0017], ["Al", 0.4758, 0.2381, 0.001], ["In", 0.7873, 0.9774, 0.9943], ["Al", 0.5204, 0.7567, 0.9901], ["In", 0.7345, 0.5075, 0.0104], ["Ge", 0.0181, 0.7781, 0.8554], ["O", 0.4493, 0.9533, 0.8902], ["Ge", 0.2621, 0.4924, 0.8824], ["O", 0.1951, 0.4308, 0.7184], ["Ge", 0.2995, 0.7361, 0.8515], ["O", 0.8075, 0.6695, 0.6437], ["O", 0.1337, 0.1225, 0.4341], ["O", 0.5736, 0.3348, 0.715], ["Ge", 0.7568, 0.5195, 0.5452], ["O", 0.901, 0.9135, 0.5267], ["O", 0.1504, 0.331, 0.6493], ["O", 0.9482, 0.5501, 0.9416], ["O", 0.3745, 0.4878, 0.9141], ["O", 0.5949, 0.2581, 0.5333], ["O", 0.3436, 0.1062, 0.6363], ["O", 0.8226, 0.6476, 0.7846], ["O", 0.9557, 0.3529, 0.7215], ["O", 0.7648, 0.8059, 0.4685], ["O", 0.7853, 0.2765, 0.9344], ["O", 0.6644, 0.541, 0.7349], ["Ge", 0.8718, 0.3335, 0.8521], ["Ge", 0.6808, 0.1717, 0.823], ["Ge", 0.1295, 0.2771, 0.6038], ["O", 0.889, 0.6026, 0.7134], ["Ge", 0.6474, 0.234, 0.9363], ["O", 0.0242, 0.7459, 0.673], ["O", 0.868, 0.433, 0.8151], ["Ge", 0.4062, 0.9621, 0.4824], ["O", 0.6912, 0.0119, 0.5508], ["O", 0.0965, 0.3848, 0.513], ["O", 0.2431, 0.7815, 0.6994], ["O", 0.7589, 0.6581, 0.5628], ["O", 0.4359, 0.3974, 0.7789], ["O", 0.0375, 0.6109, 0.509], ["O", 0.6202, 0.0815, 0.4264], ["O", 0.5549, 0.5118, 0.6614], ["O", 0.9786, 0.6424, 0.8409], ["O", 0.5428, 0.8343, 0.5815], ["O", 0.4306, 0.7276, 0.7444], ["Ge", 0.4999, 0.0884, 0.8787], ["O", 0.3508, 0.3867, 0.4359], ["Ge", 0.6977, 0.8881, 0.7532], ["O", 0.2832, 0.944, 0.5838], ["O", 0.4086, 0.9197, 0.4352], ["O", 0.3022, 0.0684, 0.9532], ["Ge", 0.9809, 0.4726, 0.5014], ["O", 0.6602, 0.4475, 0.574], ["O", 0.4191, 0.9468, 0.7089], ["O", 0.3696, 0.2817, 0.5149], ["O", 0.5845, 0.6269, 0.4381], ["O", 0.5309, 0.6155, 0.8038], ["Ge", 0.672, 0.6379, 0.9363], ["O", 0.4584, 0.6076, 0.5987], ["O", 0.3025, 0.497, 0.513], ["Ge", 0.2539, 0.2298, 0.87], ["Ge", 0.4707, 0.7123, 0.5646], ["O", 0.9777, 0.6747, 0.5963], ["O", 0.1194, 0.6734, 0.9736], ["O", 0.8148, 0.8659, 0.5997], ["O", 0.3463, 0.294, 0.9801], ["Ge", 0.4433, 0.2094, 0.6474], ["O", 0.5903, 0.5801, 0.8994], ["O", 0.1057, 0.6068, 0.4318], ["Ge", 0.6258, 0.3041, 0.5799], ["O", 0.7367, 0.2713, 0.8548], ["Ge", 0.3727, 0.3986, 0.4848], ["O", 0.7811, 0.0657, 0.8158], ["O", 0.8861, 0.4508, 0.5392], ["O", 0.0469, 0.5237, 0.7733], ["O", 0.393, 0.1908, 0.88], ["O", 0.5493, 0.3465, 0.9294], ["O", 0.9191, 0.401, 0.892], ["O", 0.505, 0.4662, 0.4729], ["Ge", 0.5574, 0.9506, 0.551], ["O", 0.1539, 0.5851, 0.8943], ["Ge", 0.5902, 0.5889, 0.4859], ["O", 0.8405, 0.9088, 0.7639], ["O", 0.2756, 0.9567, 0.5058], ["O", 0.1184, 0.1882, 0.9845], ["Ge", 0.9316, 0.5614, 0.8029], ["Ge", 0.6404, 0.4529, 0.6962], ["O", 0.9201, 0.3654, 0.9829], ["O", 0.0133, 0.0693, 0.7853], ["Ge", 0.0713, 0.1881, 0.8081], ["O", 0.9123, 0.2402, 0.6539], ["O", 0.6486, 0.2579, 0.7839], ["O", 0.1763, 0.4476, 0.9536], ["O", 0.9789, 0.4917, 0.6545], ["O", 0.2351, 0.3352, 0.575], ["O", 0.1863, 0.2411, 0.9131], ["O", 0.4557, 0.1596, 0.7478], ["Ge", 0.4412, 0.5959, 0.6476], ["O", 0.2373, 0.7451, 0.4726], ["O", 0.9372, 0.4494, 0.4555], ["O", 0.2466, 0.3728, 0.8538], ["O", 0.3451, 0.749, 0.8981], ["Ge", 0.8984, 0.9876, 0.8011], ["O", 0.5546, 0.0981, 0.8326], ["Ge", 0.8279, 0.9695, 0.5646], ["Ge", 0.0753, 0.4008, 0.7463], ["Ge", 0.2528, 0.8644, 0.5437], ["O", 0.1324, 0.1295, 0.6021], ["O", 0.9929, 0.8027, 0.9035], ["Ge", 0.8368, 0.7215, 0.5986], ["O", 0.9712, 0.2283, 0.8415], ["O", 0.9919, 0.3019, 0.5863], ["O", 0.1167, 0.2893, 0.7759], ["O", 0.7204, 0.5318, 0.4972], ["O", 0.5398, 0.6481, 0.5265], ["O", 0.4681, 0.0713, 0.5578], ["Ge", 0.8875, 0.8826, 0.4779], ["Ge", 0.1973, 0.4439, 0.5437], ["O", 0.7428, 0.2356, 0.5978], ["O", 0.3945, 0.8476, 0.9717], ["O", 0.5918, 0.1783, 0.9782], ["O", 0.9456, 0.8918, 0.8349], ["Ge", 0.8675, 0.8271, 0.9303], ["O", 0.4534, 0.1043, 0.48], ["Ge", 0.5137, 0.0602, 0.7155], ["O", 0.6278, 0.644, 0.9849], ["O", 0.6188, 0.1232, 0.9047], ["Ge", 0.2578, 0.4007, 0.6745], ["O", 0.3252, 0.5783, 0.8413], ["O", 0.1924, 0.1479, 0.8344], ["O", 0.56, 0.775, 0.9389], ["Ge", 0.5253, 0.2889, 0.7587], ["O", 0.1553, 0.9485, 0.652], ["O", 0.9109, 0.0049, 0.4518], ["Ge", 0.1558, 0.8011, 0.6601], ["Ge", 0.4905, 0.7521, 0.7884], ["O", 0.9062, 0.8137, 0.9787], ["Ge", 0.2401, 0.2013, 0.9576], ["Ge", 0.451, 0.4972, 0.8155], ["Ge", 0.0931, 0.5636, 0.9414], ["O", 0.5131, 0.8906, 0.5077], ["O", 0.5063, 0.4149, 0.8516], ["O", 0.7413, 0.4988, 0.9499], ["O", 0.4526, 0.7351, 0.6653], ["O", 0.2012, 0.7323, 0.619], ["O", 0.6044, 0.8462, 0.79], ["O", 0.5072, 0.2811, 0.609], ["O", 0.1644, 0.7889, 0.8439], ["Ge", 0.0991, 0.693, 0.4724], ["O", 0.7045, 0.7693, 0.7235], ["O", 0.1635, 0.5507, 0.5751], ["Ge", 0.4359, 0.843, 0.9227], ["O", 0.0073, 0.8052, 0.4637], ["O", 0.543, 0.1292, 0.6726], ["O", 0.8005, 0.9576, 0.9359], ["Ge", 0.9058, 0.375, 0.6756], ["O", 0.3866, 0.8044, 0.8192], ["Ge", 0.229, 0.0308, 0.6188], ["Ge", 0.7703, 0.644, 0.7386], ["Ge", 0.8863, 0.2128, 0.6056], ["O", 0.7616, 0.4104, 0.6722], ["Ge", 0.389, 0.8021, 0.7041], ["Ge", 0.4741, 0.1776, 0.5225], ["Ge", 0.9331, 0.6295, 0.6673], ["Ge", 0.8669, 0.4139, 0.939], ["O", 0.1195, 0.7982, 0.5464], ["O", 0.3376, 0.7436, 0.547], ["O", 0.7774, 0.7181, 0.9148], ["O", 0.9043, 0.0764, 0.5872], ["O", 0.3739, 0.308, 0.6764], ["O", 0.3101, 0.5319, 0.6584], ["Ge", 0.1165, 0.6884, 0.5805], ["O", 0.6451, 0.0093, 0.7312], ["Ge", 0.5138, 0.4549, 0.8995]]}, "definitions": "The barrier for holes is the channel's valence edge less the insulator's, and that for electrons is the insulator's conduction edge less the channel's. By our own rule, the glass's valence edge passes over one filled level for every 20 anions, which in oxides usually puts it 0.2 to 0.7 eV under the highest, and with nitrogen can put it further. Its conduction edge passes over up to as many empty levels that are spread over fewer than ten atoms.", "run_times": ["r²SCAN and HSE06 on the channel's crystal in our DFT code (8 atoms): 322 s on 16 vCPUs (Intel Xeon).", "melt, quench and vibrations of the glass with PET-MAD, 6 runs (114 atoms): 2,234 to 2,953 s each on 4 vCPUs (AMD EPYC).", "r²SCAN relaxation of the glass in our DFT code, 6 runs (114 atoms): 148 to 634 s each on 16 vCPUs (AMD EPYC, Intel Xeon).", "levels of the glass in our DFT code, once with HSE06 and twice with dielectric-dependent PBE0, 6 runs (114 atoms): 408 to 4,064 s each on 16 vCPUs (AMD EPYC, Intel Xeon).", "melt and quench of the insulator on the channel with PET-MAD, 10 runs (256 atoms): 1,246 to 1,752 s each on 16 vCPUs (AMD EPYC, Intel Xeon).", "r²SCAN relaxation of the stack in our DFT code, 10 runs (256 atoms): 335 to 808 s each on 16 vCPUs (AMD EPYC, Intel Xeon)."]}